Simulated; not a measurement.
{"formula": "VSb3(PO4)4", "space_group": "Pm", "property": "electric field gradients and quadrupole couplings", "method": {"name": "r²SCAN+U (U = 1 eV on V)", "program": "dft", "known_error": "In our tests on 74 crystals, none a known magnet or with a U, 83 quadrupole couplings lay typically 10% from the measured ones, but small ones can be far off, and in four salts with nearly degenerate d orbitals Fe's Mössbauer splittings were mostly 1.6 to 3 times too large."}, "notes": ["The gradients are for atoms at rest. Vzz is the tensor's principal value of largest size. A coupling is the size of eQVzz/h, for the isotope's tabulated quadrupole moment Q (Stone, IAEA, INDC(NDS)-0833, 2021). A site's number counts its element's sites in the structure's order.", "Spin–orbit coupling is left out, which can move the gradients at and beside Sb. In our tests it moved some heavy elements' by next to nothing, and Bi's in Bi₂Se₃ by over half.", "The gradients are those of the magnetic state, whose order, uneven filling of the orbitals or slight distortion can give a site a gradient or an asymmetry that the structure's symmetry forbids. Where it makes a site's atoms differ, the largest is given. An NQR line leaves out the hyperfine field of that order, which would split it.", "The remaining notes are on the crystal's structure and ground state.", "In our tests on oxides, the gap in r²SCAN with a U missed measured ones by 0.5 eV on average, and was about as often too wide as too narrow.", "r²SCAN+U can choose the wrong magnetic order, or give one to a crystal that really has none."], "caution": "Some of these results are doubtful; see the notes after them.", "values": {"sites": {"V": {"Vzz_1e21_V_per_m2": 8.02, "asymmetry": 0.22, "isotope": "51V", "quadrupole_coupling_size_MHz": 10.1, "highest_NQR_line_MHz": 2.15}, "Sb1": {"Vzz_1e21_V_per_m2": -34.9, "asymmetry": 0.22, "Vzz_axis": "at 31° to its shortest bond (to O)", "isotope": "121Sb", "quadrupole_coupling_size_MHz": 458, "highest_NQR_line_MHz": 136}, "Sb2": {"Vzz_1e21_V_per_m2": -32.0, "asymmetry": 0.25, "Vzz_axis": "at 29° to its shortest bond (to O)", "isotope": "121Sb", "quadrupole_coupling_size_MHz": 420, "highest_NQR_line_MHz": 124}, "Sb3": {"Vzz_1e21_V_per_m2": 16.6, "asymmetry": 0.38, "Vzz_axis": "at 85° to its shortest bond (to O)", "isotope": "121Sb", "quadrupole_coupling_size_MHz": 219, "highest_NQR_line_MHz": 63.8}, "P1": {"Vzz_1e21_V_per_m2": 1.88, "asymmetry": 0.98}, "P2": {"Vzz_1e21_V_per_m2": 2.78, "asymmetry": 0.38}, "P3": {"Vzz_1e21_V_per_m2": 2.64, "asymmetry": 0.68}, "P4": {"Vzz_1e21_V_per_m2": -2.79, "asymmetry": 0.83}, "O1": {"Vzz_1e21_V_per_m2": 9.14, "asymmetry": 0.24, "isotope": "17O", "quadrupole_coupling_size_MHz": 5.66, "highest_NQR_line_MHz": 1.68}, "O2": {"Vzz_1e21_V_per_m2": 10.8, "asymmetry": 0.41, "isotope": "17O", "quadrupole_coupling_size_MHz": 6.72, "highest_NQR_line_MHz": 1.95}, "O3": {"Vzz_1e21_V_per_m2": 9.92, "asymmetry": 0.47, "isotope": "17O", "quadrupole_coupling_size_MHz": 6.14, "highest_NQR_line_MHz": 1.77}, "O4": {"Vzz_1e21_V_per_m2": 12.5, "asymmetry": 0.42, "isotope": "17O", "quadrupole_coupling_size_MHz": 7.74, "highest_NQR_line_MHz": 2.25}, "O5": {"Vzz_1e21_V_per_m2": 10.2, "asymmetry": 0.45, "isotope": "17O", "quadrupole_coupling_size_MHz": 6.3, "highest_NQR_line_MHz": 1.82}, "O6": {"Vzz_1e21_V_per_m2": 7.92, "asymmetry": 0.11, "isotope": "17O", "quadrupole_coupling_size_MHz": 4.9, "highest_NQR_line_MHz": 1.47}, "O7": {"Vzz_1e21_V_per_m2": 11.2, "asymmetry": 0.72, "isotope": "17O", "quadrupole_coupling_size_MHz": 6.95, "highest_NQR_line_MHz": 1.93}, "O8": {"Vzz_1e21_V_per_m2": 11.0, "asymmetry": 0.32, "isotope": "17O", "quadrupole_coupling_size_MHz": 6.78, "highest_NQR_line_MHz": 1.99}, "O9": {"Vzz_1e21_V_per_m2": 9.73, "asymmetry": 0.54, "isotope": "17O", "quadrupole_coupling_size_MHz": 6.02, "highest_NQR_line_MHz": 1.72}, "O10": {"Vzz_1e21_V_per_m2": 8.39, "asymmetry": 0.42, "isotope": "17O", "quadrupole_coupling_size_MHz": 5.2, "highest_NQR_line_MHz": 1.51}, "O11": {"Vzz_1e21_V_per_m2": -8.82, "asymmetry": 0.62, "isotope": "17O", "quadrupole_coupling_size_MHz": 5.46, "highest_NQR_line_MHz": 1.54}, "O12": {"Vzz_1e21_V_per_m2": -8.97, "asymmetry": 0.77, "isotope": "17O", "quadrupole_coupling_size_MHz": 5.55, "highest_NQR_line_MHz": 1.53}}}, "structure": {"cell": {"a": 4.961, "b": 6.55, "c": 9.985, "beta": 97.23}, "sites": [["V", "1a", 0.0078, 0, -0.0017], ["Sb", "1a", 0.1027, 0, 0.4416], ["Sb", "1b", 0.5939, 0.5, 0.1039], ["Sb", "1b", 0.694, 0.5, 0.589], ["P", "1a", 0.6165, 0, 0.175], ["P", "1a", 0.6987, 0, 0.6795], ["P", "1b", 0.036, 0.5, 0.8961], ["P", "1b", 0.0942, 0.5, 0.3695], ["O", "1a", 0.3094, 0, 0.1524], ["O", "1a", 0.7128, 0, 0.3265], ["O", "1a", 0.7849, 0, 0.8316], ["O", "1a", 0.9724, 0, 0.6179], ["O", "1b", 0.026, 0.5, 0.7411], ["O", "1b", 0.3995, 0.5, 0.3775], ["O", "1b", 0.7324, 0.5, 0.9256], ["O", "1b", 0.9753, 0.5, 0.2212], ["O", "2c", 0.1754, 0.3045, 0.9567], ["O", "2c", 0.5328, 0.1888, 0.6318], ["O", "2c", 0.7464, 0.1775, 0.1012], ["O", "2c", 0.9817, 0.3197, 0.4494]], "relaxed_in": "r²SCAN+U (U = 1 eV on V)", "starting_structure": "a calculated one from the Alexandria database"}, "ground_state": {"method": "r²SCAN+U", "program": "dft", "energy_above_hull_meV_per_atom": 88, "magnetic_order": "ferromagnetic", "kind_of_order_is_decided_in_this_method": false}, "notes_on_the_results": {"notes": ["By Löwdin's projections, Sb1's p orbital along the axis of Vzz holds 0.73 electrons, and the two across it 0.47 each on average; Sb2's p orbital along the axis of Vzz holds 0.68 electrons, and the two across it 0.48 each on average; Sb3's p orbital along the axis of Vzz holds 0.42 electrons, and the two across it 0.52 each on average. These counts move charge from anions to cations, so they compare only between sites with like neighbours, and to about 0.03 electron. In our tests such counts followed large changes of a gradient, but not always those of about 10%.", "Where the asymmetry is near 1, Vzz's sign and axis say little.", "The remaining notes are on the crystal's structure and ground state.", "The magnetic order is undecided, since the lowest states are too close to rank with confidence.", "The electrons with a U may settle in several states, and this is the lowest that a search found in this cell."]}, "run_times": {"this_property": ["r²SCAN+U single point with electric field gradients (24 atoms, 140 k-points, spin-polarised): 61 s on 16 vCPUs (AMD EPYC).", "r²SCAN+U single point (24 atoms, 140 k-points, spin-polarised): 74 s on 16 vCPUs (AMD EPYC).", "Together these used 36 vCPU-minutes."]}}